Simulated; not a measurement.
{"formula": "MoS2", "space_group": "R3m", "property": "point defect", "of": {"defect": "Co on Mo's site"}, "method": {"name": "r²SCAN+rVV10 supercell at one k-point, searched from several starting structures in PBEsol, corrected for its size, and set against HSE06's band edges, with the energies of the states that are stable or nearly so from a larger supercell of 96 atoms", "program": "VASP 6.6.1, with our DFT code for the band edges and the permittivity, and pydefect 0.10.1 for the correction", "known_error": "Twenty-nine levels of Ti to Cu, nearly all in tetrahedral semiconductors, were 0.2 eV from measured ones on average, but both in gaps of over 3.5 eV were 0.8 too high; formation energies were 0.5 eV off for Schottky and Frenkel pairs, nearly all in halides, and a like calculation of neutral oxygen vacancies was 0.8 eV off; those tests had no larger supercell."}, "notes": ["Charges from +3 to −3 were calculated, in a supercell of 48 atoms whose images lie 9.6 Å apart. There, at one mean-value k-point, away from Γ, VASP relaxed 45 defect structures with PBEsol, and then, with r²SCAN+rVV10, the best at each charge that the defect held. A relaxation stops, often at its first step in the second functional, once it is predicted to gain under 4 meV more in the first or 8 meV in the second, and that gain is counted. One that runs out of steps may have up to 50 meV left. The size correction (after Kumagai and Oba) uses a static permittivity of 5.9 to 15.0 by axis.", "Where Co has a partly filled d or f shell, its levels are less sure, since r²SCAN misplaces such a shell."], "caution": "Some of these results are doubtful; see the notes after them.", "values": {"host_band_gap_eV": 1.42, "stable_charges": null, "transition_levels": [{"charges": "+1/0", "above_valence_band_eV": null, "below_conduction_band_eV": null}, {"charges": "0/-1", "above_valence_band_eV": null, "below_conduction_band_eV": null}, {"charges": "-1/-2", "above_valence_band_eV": 0.95, "below_conduction_band_eV": 0.47}], "formation_energy_with_fermi_level_at_valence_band_top_eV": {"+1": null, "0": null, "-1": 3.41, "-2": 4.37, "-3": 6.33}, "formation_energy_with_fermi_level_in_mid_gap_eV": 2.7, "growth_for_these_energies": {"favours_the_defect": "most", "chemical_potentials_from_elements_at_0_K_eV": {"Co": -0.89, "Mo": -2.35}, "in_equilibrium_with": ["solid CoS₂ from the Materials Project"]}, "unpaired_electrons": {"+1": 0, "0": 3, "-1": 4, "-2": 5}}, "structure": {"cell": {"a": 3.175, "c": 18.582}, "sites": [["Mo", "3a", 0, 0, 0], ["S", "3a", 0, 0, 0.2497], ["S", "3a", 0, 0, 0.417]], "relaxed_in": "r²SCAN+rVV10", "starting_structure": "a measured one from the Crystallography Open Database"}, "ground_state": {"method": "r²SCAN+rVV10", "program": "our DFT code", "energy_above_hull_meV_per_atom": 0, "magnetic_order": "none"}, "notes_on_the_results": {"notes": ["Aligned by the mean electrostatic potential, HSE06's valence-band top lies 0.28 eV below r²SCAN+rVV10's, and its conduction-band bottom 0.10 eV above r²SCAN+rVV10's, whose gap is 1.04 eV with the supercell's settings. Unless it is said below, a deep level stays put while those edges move, so its depth changes by that edge's shift.", "With r²SCAN+rVV10, VASP also relaxed the states that are stable or nearly so in a larger supercell, of 96 atoms whose images lie 12.7 Å apart, and corrected them likewise. That changed their energies by +0.14 eV at +1, +0.08 eV at 0, +0.16 eV at −1, +0.29 eV at −2 and +0.58 eV at −3. The results include those changes, while the structures, the relaxation that follows a capture and the energy of any state that wasn't run there are the first cell's. Counting from the valence-band top, the first cell alone gave (+1/0) at 0.12 eV; (0/−1) at 0.47 eV; (−1/−2) at 0.83 eV. Not all of that is settled. A still larger cell might move (−1/−2) and the formation energy by up to as much again, either way.", "Not every state passed its checks in the larger supercell: at a charge of +2, a carrier that was held in the first cell didn't stay localised there. So that cell gives no settled energy at a charge of +2. Any figure for that charge is only rough, and takes its change from the nearest states that passed, as +0.14 eV at +2. That leaves the list of stable charges and the level (+1/0) unsettled.", "At so high a charge as −3, a cell of twice the volume isn't known to be more accurate than the first, so what rests on its change there is less sure.", "At a charge of −1, with four unpaired electrons and 45% of the atoms' spin on one Co, it has 6 S at 2.23 to 2.47 Å, where Mo had 6 S at 2.40 Å. At a charge of −2, with five unpaired electrons and 53% of the atoms' spin on one Co, it has 6 S at 2.39 Å, where Mo had 6 S at 2.40 Å. At a charge of 0, with three unpaired electrons and 31% of the atoms' spin on one Co, it has 6 S at 2.28 Å, where Mo had 6 S at 2.40 Å. At a charge of +1, it has 6 S at 2.23 to 2.30 Å, where Mo had 6 S at 2.40 Å.", "At a charge of −3 it or the atoms near it can rearrange, but the best such structure that was found seems to miss being stable by 0.54 eV (which isn't settled) where it comes nearest: it has 5 S at 2.18 to 2.31 Å, where Mo had 6 S at 2.40 Å, and lies 0.7 Å off the site.", "The following capture's numbers are only for information, and aren't settled, since the energy of one of its two charges isn't. At a charge of 0 the defect can capture an electron from the conduction-band bottom, which frees 0.87 eV. The atoms then move, by 1.4 amu^½ Å in mass-weighted distance, and give 0.23 eV to phonons, so the emission peaks at 0.64 eV. By the forces that set off that motion, the phonons' mean energy is 43 meV, and so the Huang–Rhys factor is 5.5. That makes the band 0.24 eV wide at half its height in the cold, and 0.29 eV at 300 K. The two states' parabolas cross 0.43 eV up, which is the classical barrier to capture without light. Any error in HSE06's gap passes into these energies. Stiff modes rule the phonons' mean energy, so the Huang–Rhys factor is a lower bound. This isn't the light of a transition within Co's own d or f shells, which wasn't calculated. In our tests in GaN, this method's emission peaks were 0.15 to 0.9 eV too low.", "This method gives each carrier all of its band edge's move from r²SCAN to HSE06, or none of it, though a carrier may really take a part. Carriers that several atoms near the defect share, or that spread widely only in the larger supercell, are given none, which may leave the calculated state too low at a charge of +3, +2, +1 and 0. So the energy at a charge of +3, +2, +1 or 0 turns on that, and isn't settled. That leaves the list of stable charges and the levels (+1/0) and (0/−1) unsettled.", "These further numbers aren't settled. At a charge of −2 the search for a trapped hole found one that is bound by 1.26 eV, but only 23% of it lies on its leading atom. The distortion that traps the hole costs 0.12 eV, so that its light would peak at 0.04 eV.", "These numbers aren't settled, and are only for information. The charges that came out stable are +1, 0, −1 and −2. With the Fermi level at the valence-band top, the formation energy came out at 3.57 eV at a charge of +3, 3.01 eV at +2, 2.80 eV at +1 and 2.86 eV at 0. Counted from the valence-band top, the runs put the level (+1/0) at 0.06 eV and the level (0/−1) at 0.55 eV.", "The size correction reaches 1.7 eV in the first supercell, so the energy at a charge of −3 is less sure. Only the nearest neighbours are listed, so longer bonds may be left out.", "The remaining notes are on the crystal's structure and ground state.", "At its size, the gap in r²SCAN+rVV10 is typically 20 to 40% too narrow, by our tests, and can be under half the real one."]}, "run_times": {"this_property": ["Our DFT code, r²SCAN single point, 2 runs (3 atoms): 2 s (196 k-points) and 3 s (722 k-points) on 4 vCPUs (AMD EPYC).", "Our DFT code, r²SCAN single point with band energies, 3 runs (3 atoms): from 6 s (196 k-points, bands at 38 k-points) to 9 s (196 k-points, bands at 151 k-points) on 4 vCPUs (AMD EPYC), summing to 23 s.", "Our DFT code, HSE06 single point with band energies (3 atoms, 432 k-points, bands at 2 k-points): 18 s on 16 vCPUs (AMD EPYC).", "Our DFT code, r²SCAN DFPT Γ-point phonons, permittivity and Born charges with their ground state (3 atoms, 338 k-points, further k-points of its own for the field's response): 28 s on 4 vCPUs (AMD EPYC).", "pydefect, finite-size charge corrections, 68 runs: 2 to 5 s each on 4 vCPUs, summing to 2.9 min.", "Its runs, timed or not, include those on the perfect crystal, and any on an element, but not those behind its hull of competing phases."]}}